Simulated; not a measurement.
{"formula": "Tm2Ti2O7", "space_group": "Fd-3m", "property": "infrared spectrum", "method": {"name": "r²SCAN, from the harmonic vibrations at Γ and the Born charges", "program": "our DFT code", "known_error": "In our tests of r²SCAN on 200 measured infrared and Raman lines of 41 crystals, half of the frequencies were within 1.6% and nine in ten within 7%, soft ones worst, but no intensity was compared with a measurement; none of those tests used our PAW files with 4f in the core."}, "notes": ["By symmetry, the optical modes are A1g + Eg + 4T2g, seen in Raman spectra alone; 7T1u, seen in infrared spectra alone; and 3A2u + 3Eu + 2T1g + 4T2u, seen in neither.", "Only a few kinds of bond are examined in naming a mode's motion, so it may also stretch others.", "The lines are at their harmonic, transverse frequencies. Stability away from Γ wasn't calculated. Intensities are areas, averaged over directions and for a mole of the formula as it's written. A relative one has the largest as 100, and is null where symmetry forbids the line. Only the main shares of the kinetic energy are given.", "The remaining notes are on the crystal's structure and ground state.", "A real form can lie above another if it is made at high pressure or temperature. DFT can also misrank two forms, as r²SCAN puts rutile above anatase, and hcp Co above bcc.", "Tm is calculated as trivalent, with its 4f electrons held in the core, so their moment and levels are left out. Its PAW file is pslibrary's, regenerated with an added f projector that was set by agreement with VASP.", "Tm's empty 4f level may really lie below the conduction band, and narrow the gap.", "The gap in r²SCAN is usually too narrow, unless a real 4f level lies inside it."], "caution": "Some of these results are doubtful; see the notes after them.", "structure": {"origin_choice": 2, "cell": {"a": 9.996}, "sites": [["Tm", "16c", 0, 0, 0], ["Ti", "16d", 0.5, 0.5, 0.5], ["O", "8a", 0.125, 0.125, 0.125], ["O", "48f", 0.4176, 0.125, 0.125]], "relaxed_in": "r²SCAN", "starting_structure": "a calculated one from the Materials Project"}, "values": {"infrared_active_lines": 7, "strongest_line_cm-1": 375, "its_intensity_km_per_mol": 5425, "total_intensity_km_per_mol": 18737, "highest_polar_longitudinal_frequency_cm-1": 735, "lines": [{"frequency_cm-1": 15, "symmetry": "T2u", "relative_intensity": null, "raman_active": false, "kinetic_energy": "Tm 93%"}, {"frequency_cm-1": 60, "symmetry": "Eu", "relative_intensity": null, "raman_active": false, "kinetic_energy": "Tm 96%"}, {"frequency_cm-1": 62, "symmetry": "T1u", "relative_intensity": 52, "raman_active": false, "kinetic_energy": "Ti 83%, Tm 16%"}, {"frequency_cm-1": 64, "symmetry": "T2u", "relative_intensity": null, "raman_active": false, "kinetic_energy": "Ti 93%"}, {"frequency_cm-1": 92, "symmetry": "T1u", "relative_intensity": 87, "raman_active": false, "kinetic_energy": "Tm 67%, O 32%"}, {"frequency_cm-1": 158, "symmetry": "T1u", "relative_intensity": 72, "raman_active": false, "kinetic_energy": "O 62%, Tm 33%"}, {"frequency_cm-1": 173, "symmetry": "Eu", "relative_intensity": null, "raman_active": false, "kinetic_energy": "O 77%, Ti 23%"}, {"frequency_cm-1": 226, "symmetry": "T1u", "relative_intensity": 26, "raman_active": false, "kinetic_energy": "O 84%"}, {"frequency_cm-1": 235, "symmetry": "A2u", "relative_intensity": null, "raman_active": false, "kinetic_energy": "Tm 84%"}, {"frequency_cm-1": 263, "symmetry": "T1g", "relative_intensity": null, "raman_active": false, "kinetic_energy": "O 100%"}, {"frequency_cm-1": 304, "symmetry": "T2u", "relative_intensity": null, "raman_active": false, "kinetic_energy": "O 100%"}, {"frequency_cm-1": 310, "symmetry": "T2g", "relative_intensity": null, "raman_active": true, "kinetic_energy": "O 100%"}, {"frequency_cm-1": 333, "symmetry": "Eg", "relative_intensity": null, "raman_active": true, "kinetic_energy": "O 100%"}, {"frequency_cm-1": 370, "symmetry": "A2u", "relative_intensity": null, "raman_active": false, "kinetic_energy": "O 66%, Ti 18%, Tm 16%"}, {"frequency_cm-1": 375, "symmetry": "T1u", "relative_intensity": 100, "raman_active": false, "kinetic_energy": "Ti 65%, O 33%", "motion": "stretches Ti–O"}, {"frequency_cm-1": 410, "symmetry": "A2u", "relative_intensity": null, "raman_active": false, "kinetic_energy": "Ti 80%, O 19%"}, {"frequency_cm-1": 438, "symmetry": "T1u", "relative_intensity": 1, "raman_active": false, "kinetic_energy": "O 95%"}, {"frequency_cm-1": 454, "symmetry": "T2g", "relative_intensity": null, "raman_active": true, "kinetic_energy": "O 100%"}, {"frequency_cm-1": 488, "symmetry": "Eu", "relative_intensity": null, "raman_active": false, "kinetic_energy": "Ti 75%, O 21%", "motion": "stretches Ti–O"}, {"frequency_cm-1": 515, "symmetry": "A1g", "relative_intensity": null, "raman_active": true, "kinetic_energy": "O 100%"}, {"frequency_cm-1": 551, "symmetry": "T1u", "relative_intensity": 7, "raman_active": false, "kinetic_energy": "O 73%, Ti 25%", "motion": "stretches Ti–O"}, {"frequency_cm-1": 565, "symmetry": "T1g", "relative_intensity": null, "raman_active": false, "kinetic_energy": "O 100%", "motion": "stretches Ti–O"}, {"frequency_cm-1": 583, "symmetry": "T2g", "relative_intensity": null, "raman_active": true, "kinetic_energy": "O 100%"}, {"frequency_cm-1": 608, "symmetry": "T2u", "relative_intensity": null, "raman_active": false, "kinetic_energy": "O 100%", "motion": "stretches Ti–O"}, {"frequency_cm-1": 802, "symmetry": "T2g", "relative_intensity": null, "raman_active": true, "kinetic_energy": "O 100%", "motion": "stretches Ti–O"}]}, "ground_state": {"method": "r²SCAN", "program": "our DFT code", "energy_above_hull_meV_per_atom": 16, "magnetic_order_without_4f_moments": "none"}, "notes_on_the_results": {"notes": ["The second strongest line, at 92 cm⁻¹, is 87% as strong as the strongest, so a small error could make them change places.", "The Born charges, as means over directions and each element's atoms, are 3.92 for Tm, 6.48 for Ti and −2.97 for O. A line's dipole needn't follow from the mean Born charges, since their principal values run from −4.78 to −1.86 for O. A flat surface's strongest phonon polariton, at which the permittivity is −1, lies at 686 cm⁻¹.", "The lowest vibration at Γ, at 15 cm⁻¹, is too near zero to tell whether the crystal would distort.", "The remaining notes are on the crystal's structure and ground state.", "The crystal lies 16 meV per atom above another structure of this formula, one from the Materials Project in space group P2_1."]}, "run_times": {"this_property": ["Our DFT code, r²SCAN DFPT Γ-point phonons, permittivity and Born charges with their ground state (22 atoms, 4×4×4 k-mesh, 6×6×6 k-mesh for the field's response in a reduced basis): 6.0 min on 16 vCPUs (AMD EPYC)."]}}